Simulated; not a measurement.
{"formula": "Sr3CrN4", "space_group": "Pnma", "property": "relaxed structure and formation energy", "method": {"name": "r²SCAN", "program": "dft", "known_error": "On compounds other than oxides and halides in our tests, it missed measured formation enthalpies by 0.06 eV per atom and volumes by 1.6% on average. Its competing phases and elements may have used any of our builds. Put on one zero, their energies agreed within 0.13 meV per atom in nine of ten, but about one magnetic run in fifty ended in another state."}, "notes": ["The hull is built from a list of measured and predicted phases of these elements, in the same method. Most of those were relaxed by a learned potential and then loosely by DFT, which in a few left the potential's cell as it was.", "In our tests the cohesive energies of 22 transition metals missed by 0.4 eV per atom on average, and a compound carries its elements' errors in proportion.", "A label such as Sr1 counts that element's sites, in the structure's order.", "The formation energy is relative to fcc Sr (ferromagnetic in r²SCAN, unlike the real metal; the moments lower that metal by about 8 meV per Sr atom), antiferromagnetic bcc Cr and N₂ molecules.", "The gap in r²SCAN is typically 20 to 30% too narrow, by our tests."], "structure": {"cell": {"a": 7.412, "b": 8.874, "c": 7.617}, "sites": [["Sr", "4c", 0.1513, 0.25, 0.0693], ["Sr", "8d", 0.0518, 0.5441, 0.2818], ["Cr", "4c", 0.2171, 0.25, 0.5127], ["N", "4c", 0.0014, 0.25, 0.4264], ["N", "4c", 0.2013, 0.25, 0.7425], ["N", "8d", 0.1709, 0.5866, 0.9513]], "relaxed_in": "r²SCAN", "before_relaxation": {"source": "a calculated one from the Alexandria database", "space_group": "Pnma", "cell": {"a": 7.453, "b": 8.951, "c": 7.689}, "sites": [["Sr", "4c", 0.1512, 0.25, 0.0672], ["Sr", "8d", 0.0525, 0.5449, 0.2813], ["Cr", "4c", 0.2169, 0.25, 0.5119], ["N", "4c", 0, 0.25, 0.426], ["N", "4c", 0.201, 0.25, 0.7426], ["N", "8d", 0.1701, 0.5862, 0.9506]]}}, "values": {"formation_energy_eV_per_atom": -1.046, "energy_above_hull_meV_per_atom": 38, "cohesive_energy_eV_per_atom": 4.55, "band_gap_eV": 1.9, "gap_is_direct": true, "least_direct_gap_eV": 1.9, "density_g_per_cm3": 4.92, "volume_Å3_per_atom": 15.66, "magnetic_order": "none", "dimensions_of_bonding": 3, "is_polar": false, "nearest_neighbours_Å": {"Cr–N": 1.73, "Sr–N": 2.52}, "neighbours": {"Sr1": "7 N at 2.52 to 3.12 Å [2 more N at 3.51 Å]", "Sr2": "7 N at 2.60 to 2.90 Å [1 more N at 3.50 Å]", "Cr": "4 N (1 at 1.73, 2 at 1.74 and 1 at 1.75 Å) [CrN₄ tetrahedron]", "N1": "1 Cr at 1.73 Å and 6 Sr at 2.59 to 2.94 Å", "N2": "1 Cr at 1.75 Å and 5 Sr (1 at 2.52, 2 at 2.60 and 2 at 2.63 Å)", "N3": "1 Cr at 1.74 Å and 5 Sr (3 at 2.69, 1 at 2.80 and 1 at 3.12 Å)"}, "shortest_distances_of_other_pairs_Å": {"Sr–Cr": 3.12, "Sr–Sr": 3.16}, "lowest_mixture_of_other_formulas": [{"formula": "Sr5Cr2N7", "space_group": "P-1", "share_of_atoms": 0.75, "formation_energy_eV_per_atom": -1.092, "structure_is_by_analogy": true}, {"formula": "Sr5CrN5", "space_group": "C2/m", "share_of_atoms": 0.196, "formation_energy_eV_per_atom": -0.972, "structure_is_by_analogy": true}, {"formula": "SrN2", "space_group": "I4/mmm", "share_of_atoms": 0.054, "formation_energy_eV_per_atom": -0.654, "structure_is_from": "the Materials Project"}], "energy_above_that_mixture_meV_per_atom": -2}, "measured": ["Measured on Sr3CrN4 (Pbca): volume 17.02 Å³/atom (293 K, diffraction)."], "notes_on_the_results": {"notes": ["DFT reaches this structure both by itself and after a learned potential has taken the relaxation's first steps. No distortion of lower symmetry was looked for, except any that an order of spins or orbitals brings, so the crystal may be unstable against one.", "Through its 7 N, Sr1 shares faces with 6 Sr, edges with 2 Sr and 1 Cr, and corners with 8 Sr and 5 Cr. Through its 7 N, Sr2 shares faces with 4 Sr, edges with 4 Sr and 3 Cr, and corners with 10 Sr and 1 Cr. Through its 4 N, Cr shares edges with 7 Sr, and corners with 7 Sr.", "The crystal lies 38 meV per atom above another structure of this formula, a measured one (COD 8100364) in space group Pbca. That structure has a formation energy of −1.084 eV per atom and 17.1 Å³ per atom, and is listed with 64 atoms in its primitive cell. On its own mesh of k-points, that structure's gap is 1.9 eV in r²SCAN.", "No moments survive from a start with parallel spins.", "The band gap is direct, at Γ. The valence bands are as high at a point near k = (0, 0, 0.25), to within 0.01 eV. Here k is in the reciprocal axes of the conventional cell."]}, "run_times": {"relaxation_and_ground_state": ["The learned potential PET-OMat, first guess at the structure, which DFT may not use (32 atoms): 10 s on 4 vCPUs (AMD EPYC).", "r²SCAN single point, 3 runs (32 atoms): from 16 s (3×3×3 k-mesh, spin-polarised) to 21 s (96 k-points) on 16 vCPUs (Intel Xeon), summing to 55 s.", "r²SCAN relaxation, 2 runs (32 atoms, 3×3×3 k-mesh): 16 s (7 steps) and 19 s (5 steps) on 16 vCPUs (Intel Xeon).", "r²SCAN single point with band energies, 2 runs (32 atoms, 3×3×3 k-mesh): 15 s (bands at 57 k-points) and 15 s (bands at 11 k-points) on 16 vCPUs.", "Together these used 33 vCPU-minutes."]}}